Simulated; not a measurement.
{"formula": "Au3InSb", "space_group": "Cmcm", "property": "orbital make-up of the electronic states", "method": {"name": "r²SCAN, with Löwdin's projections of the states", "program": "our DFT code", "known_error": "In our tests on 61 crystals, our DFT code and VASP agreed within 0.05 eV on a centre and 1 point on a share nine times in ten, but another choice of orbitals often changes a share by 10 to 60% of itself, and typically moves a centre by 0.1 eV, or by 0.3 for an early metal's d and 0.7 for a metal's p."}, "notes": ["Our DFT code projects the states on free atoms' orbitals, made orthogonal by Löwdin's method, and our own script averages over energy, so counts and shares are approximate.", "A shell's centre is the mean energy of the middle 80% of its filled states, over all its element's atoms, and its marks are the means around their 10% and 90% points. Its count includes its share of the bonds, so a formally empty shell has one too.", "Energies are from the Fermi level, and states are counted down to −12 eV, or −17 for In 5s, In 5p, Sb 5s and Sb 5p. A shell may have gaps between its marks, so its centre is a mean and needn't be a level. Weight in a distant band can pull a mark far out, and the centre too.", "Densities of states are of both spins, and are converged to about 5%, except beside narrow peaks and in dips. Those at the Fermi level are averaged over about 0.1 eV, so beside a steep edge they take in its tail.", "The rest of the states lies in shells that aren't named, such as most elements' outer s, or in no orbital, as between the atoms. Most metals' empty p shells aren't projected on, so their neighbours' counts and shares take in part of that weight.", "These states are calculated without spin–orbit coupling, which would split Au 5d, In 5p and Sb 5p."], "values": {"filled_shells": {"Au 5d": {"electrons_per_atom": 9.7, "centre_eV": -4.69, "lower_mark_eV": -6.2, "upper_mark_eV": -3.3}, "In 5s": {"electrons_per_atom": 1.4, "centre_eV": -5.76, "lower_mark_eV": -8.5, "upper_mark_eV": -1.3}, "In 5p": {"electrons_per_atom": 2.1, "centre_eV": -3.73, "lower_mark_eV": -7.6, "upper_mark_eV": -0.7}, "Sb 5s": {"electrons_per_atom": 1.8, "centre_eV": -9.61, "lower_mark_eV": -11.1, "upper_mark_eV": -2.8}, "Sb 5p": {"electrons_per_atom": 3.4, "centre_eV": -3.48, "lower_mark_eV": -6.5, "upper_mark_eV": -0.7}}, "states_at_the_fermi_level_per_eV_per_atom": 0.28, "mean_states_per_eV_per_atom_in_ranges_from_the_fermi_level": {"−1.5 to 0 eV": 0.34, "−0.3 to 0 eV": 0.25, "0 to 0.3 eV": 0.3, "0 to 1.5 eV": 0.34}, "shares_at_the_fermi_level_percent": {"Sb 5p": 33, "In 5p": 22, "Au 5d": 17, "In 5s": 8, "Sb 5s": 4, "the rest": 17}, "states_at_the_fermi_level_per_eV_per_atom_of_its_element": {"Au 5d": 0.078, "In 5s": 0.11, "In 5p": 0.31, "Sb 5s": 0.05, "Sb 5p": 0.46}}, "structure": {"cell": {"a": 4.26, "b": 15.475, "c": 7.203}, "sites": [["Au", "4c", 0, 0.0467, 0.25], ["Au", "8f", 0, 0.3478, 0.5607], ["In", "4c", 0, 0.2378, 0.25], ["Sb", "4c", 0, 0.4422, 0.25]], "relaxed_in": "r²SCAN", "starting_structure": "a calculated one from the Alexandria database"}, "ground_state": {"method": "r²SCAN", "program": "our DFT code", "energy_above_hull_meV_per_atom": 40, "magnetic_order": "none"}, "notes_on_the_results": {"notes": ["Within 1.5 eV of the Fermi level the density of states, per eV and atom and averaged over about 0.1 eV, is highest (0.44) at −0.85 eV. Within 1.5 eV of the Fermi level it is lowest (0.25) at −0.25 eV."]}, "run_times": {"this_property": ["Our DFT code, r²SCAN single point with density of states (10 atoms, 405 k-points, 2,304-point k-mesh for the density of states): 72 s on 16 vCPUs (Intel Xeon)."]}}